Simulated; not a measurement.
{"formula": "RuPd3Pt4", "space_group": "I4/mmm", "property": "orbital make-up of the electronic states", "method": {"name": "r²SCAN, with Löwdin's projections of the states", "program": "our DFT code", "known_error": "In our tests on 61 crystals, our DFT code and VASP agreed within 0.05 eV on a centre and 1 point on a share nine times in ten, but another choice of orbitals often changes a share by 10 to 60% of itself, and typically moves a centre by 0.1 eV, or by 0.3 for an early metal's d and 0.7 for a metal's p."}, "notes": ["Our DFT code projects the states on free atoms' orbitals, made orthogonal by Löwdin's method, and our own script averages over energy, so counts and shares are approximate.", "A shell's centre is the mean energy of the middle 80% of its filled states, over all its element's atoms, and its marks are the means around their 10% and 90% points. Its count includes its share of the bonds, so a formally empty shell has one too.", "Energies are from the Fermi level, and states are counted down to −12 eV. A shell may have gaps between its marks, so its centre is a mean and needn't be a level. Weight in a distant band can pull a mark far out, and the centre too.", "Densities of states are of both spins, and are converged to about 5%, except beside narrow peaks and in dips. Those at the Fermi level are averaged over about 0.1 eV, so beside a steep edge they take in its tail.", "The rest of the states lies in shells that aren't named, such as most elements' outer s, or in no orbital, as between the atoms. Most metals' empty p shells aren't projected on, so their neighbours' counts and shares take in part of that weight.", "These states are calculated without spin–orbit coupling, which would split Pt 5d.", "The remaining notes are on the crystal's structure and ground state.", "The magnetic orders were compared without spin–orbit coupling, which is strong on Ru, and can change which is lowest.", "r²SCAN can give a metal moments that are too large, or that the real one lacks, and can choose the wrong order."], "structure": {"cell": {"a": 3.906, "c": 15.735}, "sites": [["Ru", "2a", 0, 0, 0], ["Pd", "2b", 0, 0, 0.5], ["Pd", "4e", 0, 0, 0.2495], ["Pt", "8g", 0, 0.5, 0.1225]], "relaxed_in": "r²SCAN", "starting_structure": "a calculated one from the Alexandria database"}, "values": {"filled_shells": {"Ru 4d": {"electrons_per_atom": 7.0, "centre_eV": -3.15, "lower_mark_eV": -5.9, "upper_mark_eV": -0.6}, "Pd 4d": {"electrons_per_atom": 9.2, "centre_eV": -2.87, "lower_mark_eV": -5.4, "upper_mark_eV": -0.6}, "Pt 5d": {"electrons_per_atom": 8.9, "centre_eV": -3.36, "lower_mark_eV": -5.7, "upper_mark_eV": -0.7}}, "states_at_the_fermi_level_per_eV_per_atom": 1.34, "mean_states_per_eV_per_atom_in_ranges_from_the_fermi_level": {"−1.5 to 0 eV": 1.36, "−0.3 to 0 eV": 1.51, "0 to 0.3 eV": 0.97, "0 to 1.5 eV": 0.66}, "shares_at_the_fermi_level_percent": {"Pt 5d": 45, "Pd 4d": 38, "Ru 4d": 12, "the rest": 6}, "states_at_the_fermi_level_per_eV_per_atom_of_its_element": {"Ru 4d": 1.27, "Pd 4d": 1.35, "Pt 5d": 1.2}}, "ground_state": {"method": "r²SCAN", "program": "our DFT code", "energy_above_hull_meV_per_atom": 35, "magnetic_order": "antiferromagnetic"}, "notes_on_the_results": {"notes": ["Within 1.5 eV of the Fermi level the density of states, per eV and atom and averaged over about 0.1 eV, is highest (1.53) at −0.15 eV. Within 1.5 eV of the Fermi level it is lowest (0.20) at +1.25 eV."]}, "run_times": {"this_property": ["Our DFT code, r²SCAN single point with density of states (16 atoms, 405 k-points, 2,601-point k-mesh for the density of states, spin-polarised): 6.0 min on 16 vCPUs (Intel Xeon)."]}}